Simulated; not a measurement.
{"formula": "TaCo2", "space_group": "P6_3/mmc", "property": "plasma frequency and Fermi velocity", "method": {"name": "r²SCAN", "program": "The DFT code and BoltzTraP2 26.3.1", "known_error": "In our tests on 28 metals, its plasma frequencies missed the measured ones by 13% in the median and were mostly too high, most of all in the magnets Fe and FeSn, at 1.7 and 2.6 times the measured."}, "notes": ["BoltzTraP2 interpolated the bands from 13872 irreducible k-points. The sums over the Fermi surface are at 300 K, without spin–orbit coupling. The plasma frequency is Drude's, unscreened. All electrons are taken to have one mean free path λ, which isn't calculated. Correlations that make electrons heavier are left out.", "These are the figures of the magnetic order that is given, and can change much with that order.", "The remaining notes are on the crystal's structure and ground state.", "r²SCAN puts the magnetic metals Cr, Fe and Co too low in energy beside many of their compounds, so one that has been made can seem unstable, most of all where that element is among its competing phases.", "r²SCAN can give a metal moments that are too large, or that the real one lacks, and can choose the wrong order."], "caution": "The crystal's structure or ground state is in some doubt; see the notes after the results.", "structure": {"cell": {"a": 4.775, "c": 15.626}, "sites": [["Ta", "4e", 0, 0, 0.0947], ["Ta", "4f", "1/3", "2/3", 0.1563], ["Co", "4f", "1/3", "2/3", 0.6246], ["Co", "6g", 0.5, 0, 0], ["Co", "6h", 0.8359, 0.6718, 0.25]], "relaxed_in": "r²SCAN", "starting_structure": "a calculated one from the Materials Project"}, "values": {"plasma_frequency_eV": 2.2, "rms_fermi_velocity_1e5_m_per_s": 1.32, "resistivity_times_mean_free_path_1e-16_ohm_m2": 15.1, "lowest_plasma_frequency_eV": 1.99, "highest_plasma_frequency_eV": 2.3, "resistivity_times_mean_free_path_along_best_axis_1e-16_ohm_m2": 14.5, "resistivity_times_mean_free_path_along_worst_axis_1e-16_ohm_m2": 16.6, "spin_polarisation_of_current_percent": 25}, "ground_state": {"method": "r²SCAN", "program": "dft", "energy_above_hull_meV_per_atom": 43, "magnetic_order": "ferromagnetic"}, "notes_on_the_results": {"notes": ["The plasma frequency is 2.30 eV in the ab plane and 1.99 along c, with a root mean square of 2.20.", "The resistivity times λ is 14.5 × 10⁻¹⁶ Ω m² in the ab plane and 16.6 along c, with a harmonic mean of 15.1.", "The mean plasma frequency is 1.74 eV for the majority spin and 1.34 eV for the minority spin, which add in squares. In these sums the two spins have 0.84 and 0.53 states per eV and atom, with root-mean-square velocities of 1.33 and 1.29 × 10⁵ m/s. With one relaxation time, the current's spin polarisation is 25%, in favour of the majority spin.", "The remaining notes are on the crystal's structure and ground state.", "Another structure of this formula, one built by analogy in space group I4/mmm, lies 21 meV per atom below the crystal.", "Another structure of this formula, a measured one (COD 1525074) in space group Fd-3m, lies 9 meV per atom below the crystal."]}, "run_times": {"this_property": ["r²SCAN single point with band energies, 149 runs (24 atoms, 484 k-points, spin-polarised): from 58 s to 3.9 min (both of those: bands at 188 k-points) on 16 vCPUs, summing to 4.4 h.", "BoltzTraP2, band interpolation and Boltzmann transport, 6 runs (24 atoms): from 10 s (51 bands, 160 irreducible k-points) to 2.0 min (52 bands, 2,439 irreducible k-points) on 4 vCPUs, summing to 3.5 min.", "BoltzTraP2, band interpolation and Boltzmann transport, 2 runs (24 atoms, 52 bands): 8.1 min (6,929 irreducible k-points) and 25 min (13,872 irreducible k-points) on 32 vCPUs (AMD EPYC).", "Together these used 89 vCPU-hours."]}}